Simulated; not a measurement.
{"formula": "Sr6As2PN", "space_group": "P2_1/c", "property": "spin–orbit splittings at the band edges", "method": {"name": "r²SCAN with spin–orbit coupling", "program": "dft", "known_error": "In our tests on 11 semiconductors with no atom heavier than tellurium, r²SCAN's split-off energies were typically 5% under the measured ones (in Carrier and Wei, arXiv:cond-mat/0403409), while its gaps are usually too narrow, and its spin splittings have had only one test against measurement (Sakano et al., arXiv:1205.3005)."}, "notes": ["The bands, and so the gap, were made self-consistent with spin–orbit coupling, with no atom moved.", "The crystal has an inversion, which with time reversal keeps every level twofold, so no band's spins are split.", "The remaining notes are on the crystal's structure and ground state.", "The gap in r²SCAN+rVV10 is typically 20 to 30% too narrow, by our tests."], "values": {"r²SCAN_gap_without_the_coupling_eV": 1.24, "r²SCAN_gap_with_the_coupling_eV": 1.23, "valence_top_at": "Γ", "conduction_bottom_at": "Γ", "valence_spin_splitting_meV": 0, "valence_spin_splitting_coefficient_α_eV_Å": 0, "conduction_spin_splitting_meV": 0, "conduction_spin_splitting_coefficient_α_eV_Å": 0}, "structure": {"cell": {"a": 7.318, "b": 7.755, "c": 12.783, "beta": 124.82}, "sites": [["Sr", "4e", 0.1521, 0.0492, 0.2658], ["Sr", "4e", 0.264, 0.6802, 0.0559], ["Sr", "4e", 0.385, 0.2084, 0.0612], ["As", "4e", 0.2698, 0.0694, 0.7492], ["P", "2a", 0, 0, 0], ["N", "2d", 0.5, 0, 0.5]], "relaxed_in": "r²SCAN+rVV10", "starting_structure": "a calculated one from the Alexandria database"}, "ground_state": {"method": "r²SCAN+rVV10", "program": "dft", "energy_above_hull_meV_per_atom": 41, "magnetic_order": "none"}, "notes_on_the_results": {"notes": ["Without the coupling, neither edge is a threefold level that lies clear of the other bands, so no split-off energy is given."]}, "run_times": {"this_property": ["r²SCAN single point (20 atoms, 24 k-points): 19 s on 4 vCPUs (AMD EPYC).", "r²SCAN single point (20 atoms, 72 k-points): 14 s on 16 vCPUs (AMD EPYC).", "r²SCAN single point with band energies, 2 runs (20 atoms, 24 k-points): 10 s (bands at 25 k-points) and 22 s (bands at 53 k-points) on 16 vCPUs (AMD EPYC).", "r²SCAN+SOC single point with band energies (20 atoms, 24 k-points, with a search for the band edges over many further k-points): 33 s on 16 vCPUs (AMD EPYC).", "Together these used 22 vCPU-minutes."]}}